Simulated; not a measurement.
{"formula": "C22H18N4O2", "space_group": "P-1", "property": "refractive index and optical absorption", "method": {"name": "r²SCAN+rVV10 by independent particles, moved to HSE06's gap, without excitons, local fields, phonons or spin–orbit coupling", "program": "dft", "known_error": "In our tests on three crystals of molecules or rare-gas atoms the refractive index was 6 to 9% too high, partly because their relaxed cells are denser than the measured ones."}, "notes": ["Local fields, which are strong in a molecule or a molecular ion, would lower the index most along its bonds, and can halve the birefringence, though they hardly changed a carbonate's.", "The onsets rest on HSE06's gap, which is too narrow in such crystals, and leave out excitons, which lower a real edge and so take back much of that error, or reverse it. In our two tests, that gap lay 0.3 and 0.4 eV above the measured edge of absorption.", "Coordinates of k are in the reciprocal axes of the conventional cell."], "caution": "The crystal's structure or ground state is in some doubt; see the notes after the results.", "structure": {"cell": {"a": 6.983, "b": 7.087, "c": 9.032, "alpha": 71.19, "beta": 87.95, "gamma": 85.11}, "sites": [["C", "2i", -0.0014, 0.3201, 0.2385], ["C", "2i", 0.0596, 0.2585, 0.3953], ["C", "2i", 0.0729, 0.7187, 0.4867], ["C", "2i", 0.1614, 0.153, 0.6969], ["C", "2i", 0.1879, 0.6062, 0.798], ["C", "2i", 0.264, 0.6434, 0.5273], ["C", "2i", 0.2895, 0.1224, 0.5802], ["C", "2i", 0.3206, 0.5902, 0.6803], ["C", "2i", 0.3678, 0.0068, 0.1165], ["C", "2i", 0.389, 0.837, 0.069], ["C", "2i", 0.4766, 0.1685, 0.048], ["H", "2i", 0.1014, 0.3067, 0.1491], ["H", "2i", 0.2084, 0.1128, 0.8173], ["H", "2i", 0.1822, 0.711, 0.2032], ["H", "2i", 0.234, 0.5636, 0.9183], ["H", "2i", 0.2675, 0.0117, 0.2097], ["H", "2i", 0.3634, 0.6305, 0.4353], ["H", "2i", 0.4332, 0.0522, 0.6125], ["H", "2i", 0.4682, 0.5359, 0.7123], ["H", "2i", 0.4588, 0.2982, 0.0876], ["O", "2i", 0.2832, 0.6774, 0.1326], ["N", "2i", 0.0158, 0.7695, 0.3355], ["N", "2i", 0.242, 0.1765, 0.4322]], "relaxed_in": "r²SCAN+rVV10", "starting_structure": "a measured one from the Crystallography Open Database"}, "values": {"refractive_index_at_long_wavelengths": 1.88, "electronic_permittivity": 3.53, "refractive_index_at_589_nm": 1.99, "refractive_index_at_589_nm_by_polarisation": {"at 18° from b": 1.7, "at 44° from c": 2.0, "at 48° from c": 2.23}, "birefringence_at_long_wavelengths": 0.391, "birefringence_at_589_nm": 0.525, "abbe_number": null, "onset_of_direct_absorption_at_1_per_μm_eV": 2.46, "onset_above_band_gap_eV": 0.03, "onset_of_direct_absorption_at_10_per_μm_eV": 2.58, "direct_absorption_at_589_nm_per_μm": 0, "efficiency_of_an_ideal_solar_cell_0.5_μm_thick_by_direct_absorption_percent": 8.4}, "ground_state": {"method": "r²SCAN+rVV10", "program": "dft", "energy_above_hull_meV_per_atom": 214, "magnetic_order": "none"}, "notes_on_the_results": {"notes": ["Every transition is moved up by 0.87 eV, which makes the least direct gap 2.46 eV, as in HSE06. The band gap in HSE06 is 2.43 eV, and without phonons nothing is absorbed between the two.", "The transition across r²SCAN+rVV10's least direct gap, at the zone-boundary point k = (0.5, 0, 0.5), is weak: its Kane energy 2|p|²/m is 0.21 eV, as a mean over polarisations. The first transition at that point whose mean Kane energy is 1 eV or more lies 1.86 eV higher.", "Some polarisation reaches 1 per μm at 2.46 eV, and at 2.59 eV all of them do, a spread of 0.13 eV. The first polarisation lies at 30° from c and the last at 22° from b, 82° apart.", "Up to 9 eV, the mean ε₂, smoothed by 0.1 eV, has 5 peaks, of which the lowest in energy and the most prominent are 0.93 at 2.6 eV, 5.0 at 4.8 eV, 7.6 at 5.6 eV and 1.8 at 7.1 eV.", "The mean index rises by 0.2288 from 656 to 486 nm, for an Abbe number of 4.3, which doesn't count, since the crystal absorbs at or near those wavelengths.", "Sunlight (AM1.5G) offers 7.1 mA/cm² above the band gap of 2.43 eV, of which a film 500 nm thick on a mirror, with no reflection at its front, absorbs 4.3. With only the radiative loss of a perfect absorber with that gap, a film's efficiency would be 8.4%.", "The remaining notes are on the crystal's structure and ground state.", "Its volume ends 5% smaller than in the measured structure from which it began. The calculation leaves out thermal and zero-point expansion.", "In our tests on crystals of molecules, so narrow a gap in r²SCAN+rVV10 was typically 25 to 40% narrower than HSE06's, which may itself be too narrow."]}, "run_times": {"this_property": ["HSE06 single point with band energies (46 atoms, 24 k-points, bands at 4 k-points): 30 s on 16 vCPUs (AMD EPYC).", "r²SCAN+rVV10 single point with independent-particle optics (46 atoms, 48 k-points, 175 bands, k·p interpolation between the k-points): 32 s on 16 vCPUs (AMD EPYC).", "r²SCAN+rVV10 single point with independent-particle optics (46 atoms, 48 k-points, 1 k-point for the optics, 59 empty bands): 18 s on 16 vCPUs (AMD EPYC).", "Together these used 21 vCPU-minutes."]}}